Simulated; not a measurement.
{"formula": "Ca13Al14", "space_group": "C2/m", "property": "vacancy", "of": {"defect": "Al vacancy", "site": ["Al", "8j", 0.1579, 0.3657, 0.5832], "charge": 0}, "method": {"name": "r²SCAN supercell, relaxed in a fixed cell", "program": "dft", "known_error": "In 25 pure metals the vacancy's energy was 0.3 eV from the measured one on average and up to 1.1 eV off; no alloy or metallic compound was checked, and of magnetic compounds only two oxides, whose O vacancies were 0.3 and 0.9 eV too high."}, "notes": ["It is in a supercell of 54 atoms that repeats every 9.8 Å.", "Its cell was run without spin, so no moment was looked for.", "In the compound the chemical potential of Al is at most its element's, and wherever it is lower, the vacancy costs less by as much.", "An element's sites are numbered in the order in which the structure lists them."], "values": {"formation_energy_with_its_atom_put_in_its_element_eV": 0.99, "the_same_with_no_atom_moved_eV": 1.21, "element_as": "fcc Al (space group Fm-3m)", "change_of_net_moment_muB": null}, "structure": {"cell": {"a": 15.452, "b": 9.81, "c": 9.684, "beta": 108.31}, "sites": [["Ca", "2a", 0, 0, 0], ["Ca", "4i", 0.1957, 0, 0.5844], ["Ca", "4i", 0.4963, 0, 0.297], ["Ca", "8j", 0.1381, 0.2182, 0.2736], ["Ca", "8j", 0.1462, 0.2026, 0.8664], ["Al", "4g", 0, 0.3549, 0], ["Al", "4h", 0, 0.2254, 0.5], ["Al", "4i", 0.0018, 0, 0.6568], ["Al", "4i", 0.2598, 0, 0.1566], ["Al", "4i", 0.3406, 0, 0.9327], ["Al", "8j", 0.1579, 0.3657, 0.5832]], "relaxed_in": "r²SCAN", "starting_structure": "a calculated one from the Materials Project"}, "ground_state": {"method": "r²SCAN", "program": "dft", "energy_above_hull_meV_per_atom": 2, "magnetic_order": "none"}, "notes_on_the_results": {"notes": ["Of the sites that DFT relaxed, the cheapest is Al6.", "Relaxing moves the nearest atoms: 3 Al by between 0.40 Å inwards and 0.17 Å outwards; 1 Ca by 0.17 Å inwards.", "A learned potential (PET-OMat) gave DFT its first guesses, and found no other low minimum by pushing the atoms around this vacancy. From the undistorted crystal, DFT reached the same energy. Also relaxed: Al1, 0.27 eV higher (its largest move is Ca's 0.15 Å); Al3, 0.33 eV higher (its largest move is Ca's 0.14 Å); Al5, 0.61 eV higher (its largest move is Al's 0.18 Å); Al4, 0.61 eV higher; Al2, 0.78 eV higher. That comparison is only on the relaxation's coarser k-points."]}, "run_times": {"this_property": ["The learned potential PET-OMat, relaxations of a supercell with a vacancy (53 atoms, 6 defect positions): 36 s on 16 vCPUs (Intel Xeon).", "r²SCAN relaxation in a fixed cell, 7 runs (12 k-points): from 28 s to 51 s (both of those: 53 atoms, 4 steps) on 16 vCPUs, summing to 4.3 min.", "r²SCAN relaxation in a fixed cell (53 atoms, 12 k-points, 4 steps): 69 s on 4 vCPUs (Intel Xeon 6975P-C).", "r²SCAN single point, 5 runs: from 17 s (53 atoms, 12 k-points) to 2.5 min (53 atoms, 100 k-points) on 16 vCPUs, summing to 3.9 min.", "r²SCAN single point, 4 runs: from 13 s (27 atoms, 24 k-points) to 94 s (53 atoms, 12 k-points) on 4 vCPUs, summing to 3.7 min.", "Together these used 2.7 vCPU-hours.", "Its runs, timed or not, include those on the perfect crystal, but not any shared ones behind its element's energy."]}}